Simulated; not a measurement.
{"formula": "SiH2Cl2", "space_group": "Fdd2", "property": "spin–orbit splittings at the band edges", "method": {"name": "r²SCAN with spin–orbit coupling", "program": "dft", "known_error": "In our tests on 11 semiconductors with no atom heavier than tellurium, r²SCAN's split-off energies were typically 5% under the measured ones (in Carrier and Wei, arXiv:cond-mat/0403409), while its gaps are usually too narrow, and its spin splittings have had only one test against measurement (Sakano et al., arXiv:1205.3005)."}, "notes": ["The bands, and so the gap, were made self-consistent with spin–orbit coupling, with no atom moved.", "Coordinates of k are in the reciprocal axes of the conventional cell.", "The remaining notes are on the crystal's structure and ground state.", "In a crystal of molecules, the gap in r²SCAN+rVV10 was typically 35 to 45% narrower than by G₀W₀ in our tests."], "caution": "The crystal's structure or ground state is in some doubt; see the notes after the results.", "values": {"r²SCAN_gap_without_the_coupling_eV": 5.78, "r²SCAN_gap_with_the_coupling_eV": 5.78, "valence_top_at": "Γ", "conduction_bottom_at": "near k = (0.58, 0, 0)", "valence_spin_splitting_meV": 0, "valence_spin_splitting_coefficient_α_eV_Å": "under 0.05", "conduction_spin_splitting_meV": 0}, "structure": {"cell": {"a": 12.234, "b": 14.804, "c": 4.488}, "sites": [["Si", "8a", 0, 0, 0], ["H", "16b", 0.0136, 0.083, 0.8247], ["Cl", "16b", 0.1144, 0.2348, 0.5145]], "relaxed_in": "r²SCAN+rVV10", "starting_structure": "a calculated one, made by putting other elements into a structure from the Materials Project or the Crystallography Open Database and relaxing it with the learned potential PET-OMat"}, "ground_state": {"method": "r²SCAN+rVV10", "program": "dft", "energy_above_hull_meV_per_atom": 13, "magnetic_order": "none"}, "notes_on_the_results": {"notes": ["Without the coupling, neither edge is a threefold level that lies clear of the other bands, so no split-off energy is given.", "Spins at the valence edge: the band's two branches lie within 1 meV of each other. Near Γ they have no splitting that is linear in k, or one with a coefficient under 0.05 eV Å. The fit gives about 0.012, which is too small to be resolved here.", "Spins at the conduction edge: the band's two branches lie within 1 meV of each other. The edge is a valley away from the k-points at which time reversal makes them meet, so it has no linear coefficient.", "The remaining notes are on the crystal's structure and ground state.", "The crystal's relaxation moved far from the starting structure.", "The crystal lies 13 meV per atom above another structure of this formula, one from our own calculations in space group C2/c."]}, "run_times": {"this_property": ["r²SCAN single point, 2 runs (10 atoms): 7 s (48 k-points) and 23 s (192 k-points) on 4 vCPUs (Intel Xeon).", "r²SCAN single point with band energies, 3 runs (10 atoms, 48 k-points): from 8 s (bands at 8 k-points) to 33 s (bands at 89 k-points) on 4 vCPUs (Intel Xeon), summing to 60 s.", "r²SCAN+SOC single point with band energies (10 atoms, 48 k-points, with a search for the band edges over many further k-points): 34 s on 16 vCPUs (Intel Xeon).", "Together these used 15 vCPU-minutes."]}}